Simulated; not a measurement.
{"film": "Rh", "face": "Rh(111)", "precursor": "RhCp(CO)2", "co_reactants": ["CH3OH"], "abbreviations": {"CpH": "cyclopentadiene, C5H6", "Cp": "cyclopentadienyl, C5H5"}, "about": "A calculated cycle of thermal atomic layer deposition (ALD), in growth on one face of the film itself, so it says nothing of nucleation on another material. Its values are calculated, and use a measurement only where they say so. The precursor and the process may never have been tried, and volatility wasn't calculated. * marks an adsorbed species, (g) a gas and (s) a solid. Formulas show which atoms are joined, and no multiple bonds.", "caveat": "In rev-vdW-DF2's tests of this slab with Cl, CO and an adatom, a finer k-mesh than the energies' moved an energy of adsorption by up to 0.01 eV (0.6%), a wider cell (where the site was the same) by 0.04 eV (2.1%), and more held layers by 0.06 eV (3.0%), where the percentages are of those energies' mean size. The clean slab has no moment in rev-vdW-DF2, but r²SCAN+rVV10 has a magnetic state that is 3 meV an atom lower, which isn't used.", "series": ["Thermal ALD on Rh(111) with CH3OH, in which the metal's precursor changes", "Thermal ALD on Rh(111) from RhCp(CO)2, in which the co-reactant changes", "Thermal ALD from RhCp(CO)2 and CH3OH, in which the film or its face changes"], "conditions": "RhCp(CO)2 at 10 Pa for 2 s, then CH3OH at 100 Pa for 10 s, each followed by 5 s in vacuum.", "method": {"slab": "The slab was cut from the crystal at rev-vdW-DF2's lattice (a = 3.811 Å), and is 6.6 Å thick, with its lowest 50% of atoms held.", "dft": "Plane-wave PAW DFT in our DFT code. Each adsorbed fragment and each step was calculated alone on a slab about 11 to 14 Å wide. Learned potentials proposed poses and paths, and rev-vdW-DF2 gave the structures and the adsorbates' harmonic vibrations. r²SCAN+rVV10, optB88-vdW and RPBE are single points on those. optB88-vdW is close kin to rev-vdW-DF2, so their agreement shows little. RPBE has no dispersion, and can leave a molecule unbound on those structures, which acts as a false barrier to its landing, so its kinetics means little for bulky precursors.", "network": "The steps were listed by rule: the loss of each ligand, the scissions of small fragments, chosen transfers of H and of ligands, and the ways to volatile products. A step outside that list may be faster. A metal complex or silane that any of our cycles doses is taken only in the pose in which it lands, even where a step makes it on the face. Some have a form that is lower by 0.2 to about 2 eV, so such a step can be far too slow. A larger ligand breaks down only by the one or two routes that a rough search with the learned potential PET-MAD found easiest, and takes H in one order. That choice matters: for one Ru precursor, adding other cycles' carbon fragments cut the growth 7 to 600 times, and the precursor's own deposition thousands of times.", "rates": "Harmonic transition-state theory, on the adsorbates' own modes less a saddle's lowest, with those under 50 cm⁻¹ raised to that, and ideal gases with their full entropy. There's no tunnelling, and equivalent paths count once. Diffusion and a molecule's landing in its adsorbed state are assumed to have no barrier. An atom joins or leaves a solid, with no barrier, as a bare adatom. On a flat face a lone one usually lies well above the solid, so the last ligand may leave more easily at a real step or island. A metal atom can also do so with one of the face's O, as at a kink, and in a further run with one halogen. Either can give etching, which may or may not be real. Where DFT's layers of a compound film's own elements, or of Al or Zn, gather into islands, atoms also pass straight between those and the solids, which can speed etching as well as growth, though a step's values are a lone adatom's. Other atoms first have to leave theirs.", "simulation": "Our own mean-field rate equations, with 15 sites a nm² and nothing fitted to measurements, ran from the clean face for up to 100 cycles. Residues can go on building up for thousands, so even a growth that isn't marked as still changing may later fall, or stop. By-products never return, one with a metal, Si or B but no C or H leaves no faster than its vapour pressure in that functional allows (where it isn't also a reactant, and the calculated solids and 100 Pa of O2 can make it up; RPBE's is often many powers of ten above the others', and can give false etching), and the face keeps its structure. In a cycle, residues stay on top and block the face, and a solid that their chemical potentials favour is only noted. The precursor was also run by itself, on the steps that all its cycles on this face share, and once more with its metal's carbides, nitrides, oxides and phosphides free to grow and one atomic layer of the film within reach. Any carbon of its own can also become graphite, with no barrier, in a third such run, and in no other. In those three its own O, and its N except on a nitride, are crowded as its other fragments are. No other solid has a surface of its own, so the model can miss the growth of an oxide that ends a real window. The cycles ended sooner only where they repeated exactly, or were very slow to integrate. Any others are marked as still changing if their deposit varied by over 5% plus 0.005 atoms a nm² in the last 30, unless they swing. A swing's mean can depend on the time steps. Bare foreign adatoms that are under 1e-20 a site name no solid, unless the face also holds islands of them, or bare carbon chains.", "crowding": "A fragment's binding weakens as in DFT's layers of it, or of one with the same two or more atoms other than H, and steeply beyond the densest, which a small cell can make too sharp for a large ligand. Any other, and NH3, is raised by the layer's spreading pressure times its van der Waals footprint, and if it's volatile by at most its binding. Any attraction in DFT's layers is left out, unless single atoms gather into islands. A gas with a calculated vapour pressure counts as volatile above 1e-4 Pa, a sharp switch that can itself start or stop the growth. Only this cycle's own layers lend their curves, so another cycle on this face may crowd the same fragment differently. A molecule that may lie on top of the layer takes almost no room, so one that evaporates slowly can pile up past a layer. A metal complex's saddle is raised as its reactants are, and any other by the mean of its two sides. There are no hydrogen bonds between unlike species, so NH3 and H2O are hindered too much. In 5678 of our rev-vdW-DF2 calculations of a fragment or a saddle in a layer of another, made after this rule was chosen, the mean rise was 0.52 eV, and 0.80 eV by this rule, whose mean error was 0.50 eV (77% of the rises' mean size). 40% of those layers were of O, CO, Cl or F, and 75% on pure metals. A full layer can jam, since a step's products need their whole size in it, which can give a false lack of growth. Growth can be very sensitive to those sizes: making one residue 7% smaller cut one cycle's a hundredfold, and giving fragments that differ only in H their own sizes, in place of one, moved some onsets by over 200 K, in several functionals alike. The model also assumes that H crowds only H, that bare metal atoms crowd only each other, that a co-reactant's own O, N, halogen, Si, B, Al or Zn species crowd only each other (but for O beside a halide or oxide precursor), and that all the rest crowd each other. In DFT's layers those groups do crowd each other. The assumption stands in for a real layer's defects and for reactions on top of it, so the groups' amounts can add up to more than a real face holds. One further run has a single group. Where a layer was calculated in two cells, and its lone fragment binds more strongly in the wider one than in the narrower, that gain counts as part of the crowding here, also for the fragments that take its curve, and so isn't in the printed steps."}, "checks_against_measurements": ["This model missed our pass mark against published processes (70% of each outcome right, and temperatures within 50 K, better than guessing their median and 75% in order). So did an earlier version, whose cases guided its changes. It ran at its own doses, on flat faces, and is fitted to no case, but wasn't built blind to any. Growth counted, self-limited or not, at any temperature that the paper tried, unless one foreign solid stayed favoured. The figures are rev-vdW-DF2's. Its new cases are too few for a pass. Of 6 processes that grew the metal, it grew it in 3, but all of those are just old cases with one more dose. In 6 that grew an oxide or a nitride, it grew no metal, but nothing else either. For 7 precursors, its temperatures of decomposition were a mean 219 K from the published ones (42% of the absolute temperature; +162 K with its sign), or 120 K (23%; +40 K) if their carbon can become graphite, against 85 K for guessing their median. Many of the published ones are only upper bounds, and one is disputed. On the old cases, which are no test of the changes, it grew the metal in 19 of the 24 that did (RPBE in 4, and rev-vdW-DF2 in 2 if every adsorbate crowds every other), and wrongly in 3 of the 11 that didn't. It was off by 78 K (16%; +58 K) in 18 lowest reported temperatures of growth, against 47 K for guessing, and by 267 K (50%; +255 K) in 8 of decomposition, or 126 K (24%; +37 K) with graphite, against 86 K. Temperatures outside 50 to 650 °C count as those ends, and without graphite 9 of the 15 precursors didn't decompose below 650 °C. Most of the processes that grew the metal burn the ligands of Ru, Rh or Ir, and none confirms the model's growth from a chloride, or of a silicide or an aluminide.", "Against the tabulated enthalpies of 26 whole reactions of 12 precursors (halides, carbonyls and RuO₄), for each molecule of precursor, the mean absolute error was 1.57 eV (47% of the mean size) in rev-vdW-DF2, 1.59 (47%) in r²SCAN+rVV10, 1.94 (57%) in optB88-vdW and 1.76 (52%) in RPBE. Every one was too far uphill in every method, so the methods' spread doesn't show this error. VASP repeated three of them in all but RPBE, and was a further 0.05 to 0.36 eV uphill (2% to 13% of the error). In rev-vdW-DF2, 93 differences between them of over 0.3 eV (5.1 on average) were 15% off, and 95% had the right sign. So rev-vdW-DF2 missed our pass mark (0.5 eV and 15%). For 3 that burn two precursors' ligands, the mean absolute error was 5.53 eV (8.9% of the mean size) in rev-vdW-DF2, 4.46 (7.1%) in r²SCAN+rVV10, 5.67 (9.1%) in optB88-vdW and 4.88 (7.8%) in RPBE. So rev-vdW-DF2 missed our pass mark (the same).", "Against 15 barriers of small molecules on Ru, Rh, Ir and NiAl, derived from measurements (three are those of functionals that match molecular beams, one of them RPBE), the mean absolute error was 0.41 eV (46% of the mean size) in rev-vdW-DF2, 0.50 (55%) in r²SCAN+rVV10, 0.35 (39%) in optB88-vdW and 0.16 (18%) in RPBE. On average rev-vdW-DF2 put the 7 from the gas 0.56 eV (77%) too low, the 5 splittings on the surface 0.29 eV (31%) too low and the 3 recombinations 0.28 eV (22%) too high. In rev-vdW-DF2, 29 differences between them of over 0.2 eV (0.87 on average) were 58% off, and 86% had the right sign. So rev-vdW-DF2 missed our pass mark (0.2 eV and 25%, with differences under 50% off and 85% right in sign). RPBE met it. Trends between faces are barely tested. No measured case had a halogen, a precursor or a large ligand, or was on Mo or a silicide.", "Against 9 binding energies of H, O and small molecules on Ru, Rh and Ir, derived from measurements, the mean absolute error was 0.33 eV (29% of the mean size) in rev-vdW-DF2, 0.49 (43%) in r²SCAN+rVV10, 0.33 (29%) in optB88-vdW and 0.29 (25%) in RPBE. In rev-vdW-DF2, all of them were too strong. RPBE's error is mostly that of NH₃ and two alkanes, which it binds too weakly or not at all. In rev-vdW-DF2, 7 differences between them of over 0.2 eV (0.61 on average) were 25% off, and 100% had the right sign. So rev-vdW-DF2 missed our pass mark (0.2 eV and 25%, with differences under 50% off and 85% right in sign). Trends between faces are barely tested. No measured case had a halogen, a precursor or a large ligand, or was on Mo or a compound."], "this_network": {"fragments": 66, "steps": {"with a saddle": 94, "with an estimated top": 2}, "layers": 12}, "how_steps_are_given": "Each functional's list is the reaction energy and the barrier (electronic, in eV), and log10 of the rate constant per second at 200, 300 and 400 °C. All are for the bare face, and count from reactants that lie apart, so crowding changes them. A rate is the constant times each reactant's coverage, and a landing's is for one site at its dose's pressure. The bonds and the prefactor are rev-vdW-DF2's, and the prefactor goes with the electronic barrier at 300 °C. The lists of fastest steps rank only scissions, chosen transfers and desorption, and not additions or most other reverse steps, which may be faster.", "cycle": {"simulation": "rev-vdW-DF2's at 625 °C", "outcome": "self-limited growth, with solid C favoured", "its last cycle's balance for each Rh atom, to two figures, without traces but with side reactions, which an endless supply of gas can make huge": "RhCp(CO)2(g) + 29 CH3OH(g) → Rh(s) + 9.6 HCHO(g) + 2.5 C2H2(g) + 22 CO(g) + 48 H2(g)", "route": "One closed route along that cycle's net flows, for one unit of Rh. Others run beside it, so its net reaction needn't be the balance. On balance this route takes up no CH3OH.", "net": {"reaction": "RhCp(CO)2(g) → Rh(s) + 5/2 C2H2(g) + 2 CO(g)", "electronic energy, and free energy at 200, 300 and 400 °C with each gas at 1 bar, in eV": {"rev-vdW-DF2": [6.61, 3.69, 3.15, 2.61], "r²SCAN+rVV10": [6.97, 4.06, 3.51, 2.97], "optB88-vdW": [6.37, 3.45, 2.91, 2.36], "RPBE": [6.19, 3.27, 2.73, 2.19]}, "agreement": "The functionals agree on the sign at 300 °C, where they differ by up to 0.78 eV, or 25% of its mean size.", "by_other_methods": {"about": "Enthalpy at 298 K, partly from measurement. The gases and the solid's free atoms are in each method, in Gaussians, with rev-vdW-DF2's vibrations. The atoms condense by their elements' measured enthalpies of sublimation (CRC Handbook, 2000), and a compound forms from its elements in rev-vdW-DF2. It has no spin–orbit coupling, whose lowering of a heavy atom would put deposition further downhill. No rate or simulation uses it. Against the tabulated enthalpies of 12 reductions of gaseous halides and oxides by H₂, the mean absolute error was 0.46 eV (20% of the mean size) in ωB97M-V, 0.55 (23%) in ωB97M(2) and 0.35 (15%) in CCSD(T). So ωB97M-V missed our pass mark (0.5 eV and 15%). On the 26 reactions by which the slabs' methods were checked, the mean absolute error was 0.72 eV (21% of the mean size) in ωB97M-V, 0.85 (25%) in ωB97M(2) and 0.32 (9.4%) in CCSD(T). On the 3 that burn ligands, the mean absolute error was 1.68 eV (2.7% of the mean size) in ωB97M-V, 1.68 (2.7%) in ωB97M(2) and 0.32 (2.1%) in CCSD(T) (on the 1 that gave a value). No scored case had Rh or Ir.", "enthalpy_at_25_°C_eV": {"CCSD(T)": 5.28, "ωB97M-V": 5.01, "ωB97M(2)": 5.7}}}, "doses": [{"dose": "RhCp(CO)2", "sum": "RhCp(CO)2(g) + C2* → Rh(s) + CCHCHC* + 3/2 C2H2(g) + 2 CO(g)", "steps": [{"step": "RhCp(CO)2(g) → RhCp(CO)2*", "rev-vdW-DF2": [-3.17, 0.0, 3.7, 3.7, 3.7], "r²SCAN+rVV10": [-3.64, 0.0, 3.7, 3.7, 3.7], "optB88-vdW": [-3.18, 0.0, 3.7, 3.7, 3.7], "RPBE": [-1.42, 0.0, 3.7, 3.7, 3.7]}, {"step": "RhCp(CO)2* → Rh(cyclo[CCHCHCHCH])(CO)2* + H*", "rev-vdW-DF2": [-0.88, 0.53, 8.7, 9.4, 9.8], "r²SCAN+rVV10": [-1.12, 0.44, 9.7, 10.2, 10.5], "optB88-vdW": [-0.66, 0.75, 6.4, 7.4, 8.2], "RPBE": [-0.12, 1.17, 2.0, 3.8, 5.1], "bonds_at_the_saddle": "C–H 1.58 Å", "log10_prefactor": 14.0}, {"step": "Rh(cyclo[CCHCHCHCH])(CO)2* → Rh(CO)2* + cyclo[CCHCHCHCH]*", "rev-vdW-DF2": [0.72, 0.72, 5.3, 6.6, 7.5], "r²SCAN+rVV10": [0.74, 0.78, 4.6, 6.0, 7.0], "optB88-vdW": [0.72, 0.72, 5.2, 6.5, 7.4], "RPBE": [0.62, 0.72, 5.3, 6.5, 7.4], "bonds_at_the_saddle": "Rh–C 2.94 Å", "log10_prefactor": 12.9}, {"step": "cyclo[CCHCHCHCH]* → CHCHCHCHC*", "rev-vdW-DF2": [-0.57, 0.85, 4.3, 5.8, 6.9], "r²SCAN+rVV10": [-0.67, 0.87, 4.1, 5.6, 6.7], "optB88-vdW": [-0.51, 0.9, 3.8, 5.4, 6.5], "RPBE": [-0.5, 0.89, 3.9, 5.4, 6.6], "bonds_at_the_saddle": "C–C 1.98 Å", "log10_prefactor": 13.3}, {"step": "CHCHCHCHC* → CCHCHCHC* + H*", "rev-vdW-DF2": [-0.23, 0.39, 10.6, 11.1, 11.6], "r²SCAN+rVV10": [-0.3, 0.35, 11.0, 11.5, 11.9], "optB88-vdW": [-0.21, 0.42, 10.2, 10.8, 11.3], "RPBE": [-0.27, 0.37, 10.8, 11.3, 11.7], "bonds_at_the_saddle": "C–H 1.50 Å", "log10_prefactor": 14.5}, {"step": "CCHCHCHC* → CHCHCHC* + C*", "rev-vdW-DF2": [0.58, 1.68, -4.7, -1.6, 0.5], "r²SCAN+rVV10": [0.44, 1.68, -4.7, -1.7, 0.5], "optB88-vdW": [0.71, 1.69, -4.8, -1.8, 0.4], "RPBE": [0.76, 1.72, -5.2, -2.0, 0.2], "bonds_at_the_saddle": "C–C 2.31 Å", "log10_prefactor": 13.1}, {"step": "Rh(CO)2* → Rh(CO)* + CO*", "rev-vdW-DF2": [0.16, 0.29, 10.0, 10.6, 11.0], "r²SCAN+rVV10": [0.25, 0.35, 9.4, 10.1, 10.5], "optB88-vdW": [0.13, 0.24, 10.6, 11.0, 11.4], "RPBE": [0.0, 0.12, 11.8, 12.0, 12.2], "bonds_at_the_saddle": "Rh–O 3.14 Å", "log10_prefactor": 13.1}, {"step": "CHCHCHC* → CCHCHC* + H*", "rev-vdW-DF2": [-0.25, 0.33, 10.8, 11.2, 11.5], "r²SCAN+rVV10": [-0.31, 0.3, 11.0, 11.4, 11.7], "optB88-vdW": [-0.21, 0.38, 10.2, 10.7, 11.1], "RPBE": [-0.23, 0.36, 10.4, 10.9, 11.3], "bonds_at_the_saddle": "C–H 1.57 Å", "log10_prefactor": 14.1}, {"step": "Rh(CO)* → Rh* + CO*", "rev-vdW-DF2": [0.14, 0.35, 9.2, 9.9, 10.3], "r²SCAN+rVV10": [0.17, 0.31, 9.6, 10.2, 10.6], "optB88-vdW": [0.18, 0.34, 9.3, 9.9, 10.4], "RPBE": [0.25, 0.42, 8.5, 9.3, 9.8], "bonds_at_the_saddle": "Rh–C 2.54 Å", "log10_prefactor": 12.9}, {"step": "CO* → CO(g)", "times": "2", "rev-vdW-DF2": [2.1, 2.1, -5.7, -1.9, 0.7], "r²SCAN+rVV10": [2.3, 2.3, -7.8, -3.7, -0.8], "optB88-vdW": [2.0, 2.0, -4.6, -1.0, 1.5], "RPBE": [1.58, 1.58, -0.2, 2.7, 4.6], "log10_prefactor": 16.6}, {"step": "2 C* → C2*", "times": "1/2", "rev-vdW-DF2": [0.73, 1.74, -5.2, -2.0, 0.2], "r²SCAN+rVV10": [0.9, 1.87, -6.6, -3.1, -0.7], "optB88-vdW": [0.69, 1.71, -4.9, -1.7, 0.5], "RPBE": [0.64, 1.68, -4.6, -1.5, 0.7], "bonds_at_the_saddle": "C–C 2.29 Å", "log10_prefactor": 13.3}, {"step": "C2* + H* → CHC*", "times": "3/2", "rev-vdW-DF2": [-0.56, 0.76, 5.5, 6.9, 7.9], "r²SCAN+rVV10": [-0.49, 0.82, 4.8, 6.4, 7.4], "optB88-vdW": [-0.6, 0.76, 5.5, 6.9, 7.9], "RPBE": [-0.59, 0.76, 5.5, 6.9, 7.9], "bonds_at_the_saddle": "C–H 1.63 Å", "log10_prefactor": 13.6}, {"step": "CHC* + H* → C2H2*", "times": "3/2", "rev-vdW-DF2": [-0.27, 0.7, 6.0, 7.3, 8.3], "r²SCAN+rVV10": [-0.17, 0.75, 5.4, 6.8, 7.8], "optB88-vdW": [-0.4, 0.7, 6.0, 7.3, 8.3], "RPBE": [-0.39, 0.7, 6.0, 7.3, 8.2], "bonds_at_the_saddle": "C–H 1.61 Å", "log10_prefactor": 13.5}, {"step": "C2H2* → C2H2(g)", "times": "3/2", "rev-vdW-DF2": [2.86, 2.86, -13.0, -7.8, -4.2], "r²SCAN+rVV10": [3.15, 3.15, -16.1, -10.4, -6.4], "optB88-vdW": [2.71, 2.71, -11.5, -6.6, -3.1], "RPBE": [2.1, 2.1, -5.0, -1.2, 1.5], "log10_prefactor": 17.3}, {"step": "Rh* → Rh(s)", "reaction_energy_eV": {"rev-vdW-DF2": -1.55, "r²SCAN+rVV10": -1.62, "optB88-vdW": -1.47, "RPBE": -1.36}}]}, {"dose": "CH3OH", "sum": "CCHCHC* → C2H2(g) + C2*", "steps": [{"step": "CCHCHC* → CHCHC* + C*", "rev-vdW-DF2": [0.54, 1.53, -2.7, 0.0, 2.0], "r²SCAN+rVV10": [0.39, 1.54, -2.8, 0.0, 1.9], "optB88-vdW": [0.56, 1.56, -3.1, -0.3, 1.7], "RPBE": [0.59, 1.58, -3.3, -0.4, 1.6], "bonds_at_the_saddle": "C–C 2.08 Å", "log10_prefactor": 13.5}, {"step": "CHCHC* → CHC* + CH*", "rev-vdW-DF2": [-0.07, 1.14, 2.0, 4.1, 5.5], "r²SCAN+rVV10": [-0.16, 1.19, 1.5, 3.6, 5.1], "optB88-vdW": [0.0, 1.17, 1.7, 3.8, 5.2], "RPBE": [-0.01, 1.18, 1.6, 3.7, 5.2], "bonds_at_the_saddle": "C–C 2.00 Å", "log10_prefactor": 14.1}, {"step": "CH* → C* + H*", "rev-vdW-DF2": [0.28, 1.03, 3.5, 5.2, 6.4], "r²SCAN+rVV10": [0.17, 0.98, 3.9, 5.6, 6.8], "optB88-vdW": [0.35, 1.09, 2.8, 4.6, 5.9], "RPBE": [0.37, 1.1, 2.7, 4.5, 5.9], "bonds_at_the_saddle": "C–H 1.61 Å", "log10_prefactor": 14.2}, {"step": "CHC* + H* → C2H2*", "values": "as above"}, {"step": "C2H2* → C2H2(g)", "values": "as above"}, {"step": "2 C* → C2*", "values": "as above"}]}]}, "competing_reactions": {"fastest_steps_of_each_reactant_and_ligand": {"RhCp(CO)2*": [{"step": "RhCp(CO)2* → RhCp(CO)* + CO*", "rev-vdW-DF2": [-0.6, 0.05, 12.2, 12.3, 12.4], "r²SCAN+rVV10": [-0.75, 0.04, 12.3, 12.4, 12.5], "optB88-vdW": [-0.46, 0.05, 12.2, 12.3, 12.4], "RPBE": [-0.03, 0.03, 12.4, 12.5, 12.5], "bonds_at_the_saddle": "Rh–C 2.53 Å", "log10_prefactor": 12.8}, {"step": "RhCp(CO)2* → Rh(cyclo[CCHCHCHCH])(CO)2* + H*", "values": "as above"}, {"step": "RhCp(CO)2* → Rh(CO)2* + (Cp)*", "note": "Its top is the highest of several saddles.", "rev-vdW-DF2": [-0.84, 0.44, 8.4, 9.1, 9.6], "r²SCAN+rVV10": [-1.05, 0.42, 8.6, 9.3, 9.8], "optB88-vdW": [-0.68, 0.44, 8.4, 9.2, 9.7], "RPBE": [-0.24, 0.63, 6.4, 7.5, 8.2], "bonds_at_the_saddle": "Rh–C 2.20 Å", "log10_prefactor": 13.0}, {"step": "RhCp(CO)2* → RhCp(CO)2(g)", "rev-vdW-DF2": [3.17, 3.17, -15.2, -9.4, -5.4], "r²SCAN+rVV10": [3.64, 3.64, -20.1, -13.5, -8.9], "optB88-vdW": [3.18, 3.18, -15.2, -9.4, -5.4], "RPBE": [1.42, 1.42, 3.6, 6.1, 7.8], "log10_prefactor": 18.5}], "CH3OH*": [{"step": "CH3OH* → CH3OH(g)", "rev-vdW-DF2": [0.66, 0.66, 9.6, 10.7, 11.4], "r²SCAN+rVV10": [0.82, 0.82, 7.9, 9.2, 10.1], "optB88-vdW": [0.7, 0.7, 9.2, 10.3, 11.1], "RPBE": [0.03, 0.03, 13.0, 13.1, 13.1], "log10_prefactor": 16.5}, {"step": "CH3OH* → CH2OH* + H*", "rev-vdW-DF2": [-0.13, 0.68, 6.4, 7.4, 8.1], "r²SCAN+rVV10": [-0.22, 0.65, 6.8, 7.7, 8.4], "optB88-vdW": [-0.04, 0.79, 5.2, 6.4, 7.3], "RPBE": [0.12, 0.89, 4.1, 5.5, 6.5], "bonds_at_the_saddle": "C–H 1.47 Å", "log10_prefactor": 13.4}, {"step": "CH3OH* → CH3O* + H*", "rev-vdW-DF2": [-0.2, 0.81, 6.1, 7.2, 8.0], "r²SCAN+rVV10": [-0.3, 0.86, 5.6, 6.8, 7.7], "optB88-vdW": [-0.15, 0.85, 5.7, 6.9, 7.8], "RPBE": [0.04, 0.93, 4.8, 6.1, 7.1], "bonds_at_the_saddle": "O–H 1.56 Å", "log10_prefactor": 14.3}], "(Cp)*": [{"step": "(Cp)* → cyclo[CCHCHCHCH]* + H*", "rev-vdW-DF2": [0.69, 1.13, 2.8, 4.7, 6.0], "r²SCAN+rVV10": [0.66, 1.16, 2.6, 4.5, 5.9], "optB88-vdW": [0.74, 1.19, 2.3, 4.2, 5.6], "RPBE": [0.74, 1.19, 2.3, 4.2, 5.6], "bonds_at_the_saddle": "C–H 1.71 Å", "log10_prefactor": 14.7}, {"step": "(Cp)* → CHCHCHCHCH*", "rev-vdW-DF2": [0.36, 1.14, 1.6, 3.6, 5.0], "r²SCAN+rVV10": [0.31, 1.17, 1.3, 3.3, 4.8], "optB88-vdW": [0.44, 1.2, 0.9, 3.0, 4.5], "RPBE": [0.47, 1.23, 0.6, 2.8, 4.3], "bonds_at_the_saddle": "C–C 1.99 Å", "log10_prefactor": 13.6}], "CO*": [{"step": "CO* → CO(g)", "values": "as above"}, {"step": "CO* → C* + O*", "rev-vdW-DF2": [0.96, 2.8, -16.9, -11.8, -8.2], "r²SCAN+rVV10": [0.79, 2.83, -17.2, -12.1, -8.4], "optB88-vdW": [1.0, 2.84, -17.4, -12.2, -8.5], "RPBE": [1.24, 3.04, -19.5, -13.9, -10.0], "bonds_at_the_saddle": "C–O 1.86 Å", "log10_prefactor": 12.8}]}, "the_precursor_alone": {"about": "One dose and purge of the precursor on the clean face at 400 °C, in rev-vdW-DF2's simulation.", "gases_given_off_less_taken_up_per_nm2": {"CO(g)": 8.8, "RhCp(CO)2(g)": -4.4, "H2(g)": 3.8, "CpH(g)": 0.42, "C2H2(g)": 0.018}, "left_on_each_nm2": {"CCHCHCHC*": 3.7, "CCHCHC*": 0.29}, "one_of_its_routes": "RhCp(CO)2(g) → Rh(s) + CCHCHCHC* + 2 CO(g) + H2(g)", "steps": [{"step": "RhCp(CO)2(g) → RhCp(CO)2*", "values": "as above"}, {"step": "RhCp(CO)2* → RhCp(CO)* + CO*", "values": "as above"}, {"step": "RhCp(CO)* → Rh(Cp)* + CO*", "rev-vdW-DF2": [0.0, 0.23, 10.4, 11.0, 11.4], "r²SCAN+rVV10": [0.11, 0.31, 9.5, 10.3, 10.8], "optB88-vdW": [-0.04, 0.14, 11.4, 11.8, 12.1], "RPBE": [-0.66, 0.0, 13.0, 13.1, 13.1], "bonds_at_the_saddle": "Rh–C 2.68 Å", "log10_prefactor": 13.0}, {"step": "Rh(Cp)* → Rh* + (Cp)*", "note": "Its top is the highest of several saddles.", "rev-vdW-DF2": [0.07, 0.71, 4.7, 5.9, 6.7], "r²SCAN+rVV10": [0.01, 0.66, 5.2, 6.3, 7.1], "optB88-vdW": [0.13, 0.76, 4.1, 5.4, 6.3], "RPBE": [0.69, 1.3, -1.6, 0.7, 2.3], "bonds_at_the_saddle": "Rh–C 2.08 Å", "log10_prefactor": 12.1}, {"step": "(Cp)* → cyclo[CCHCHCHCH]* + H*", "values": "as above"}, {"step": "cyclo[CCHCHCHCH]* → CHCHCHCHC*", "values": "as above"}, {"step": "CHCHCHCHC* → CCHCHCHC* + H*", "values": "as above"}, {"step": "CO* → CO(g)", "times": "2", "values": "as above"}, {"step": "2 H* → H2*, with no saddle by assumption", "note": "Many starts of H2* fell apart as they relaxed on the learned potential PET-MAD, so the simulation lets it split and rejoin with no saddle, beside any path that has one. DFT didn't test that.", "reaction_energy_eV": {"rev-vdW-DF2": 0.57, "r²SCAN+rVV10": 0.62, "optB88-vdW": 0.53, "RPBE": 0.53}}, {"step": "H2* → H2(g)", "rev-vdW-DF2": [0.47, 0.47, 9.4, 10.2, 10.7], "r²SCAN+rVV10": [0.65, 0.65, 7.4, 8.6, 9.3], "optB88-vdW": [0.39, 0.39, 10.3, 10.9, 11.3], "RPBE": [0.22, 0.22, 12.0, 12.3, 12.6], "log10_prefactor": 14.3}, {"step": "Rh* → Rh(s)", "values": "as above"}]}, "by_thermodynamics": {"about": "Each reactant's most favourable overall reaction by itself or with the film, whatever its rate, among the calculated solids and this network's gases, by rev-vdW-DF2's free energy at 300 °C.", "RhCp(CO)2": {"reaction": "RhCp(CO)2(g) → Rh(s) + 19/4 C(s) + CO2(g) + 5/4 CH4(g)", "electronic energy, and free energy at 200, 300 and 400 °C with each gas at 1 bar, in eV": {"rev-vdW-DF2": [-3.49, -3.92, -4.01, -4.08], "r²SCAN+rVV10": [-3.61, -4.04, -4.12, -4.2], "optB88-vdW": [-3.52, -3.95, -4.04, -4.11], "RPBE": [-2.49, -2.91, -3.0, -3.07]}, "agreement": "The functionals agree on the sign at 300 °C, where they differ by up to 1.12 eV, or 30% of its mean size."}, "CH3OH": {"reaction": "CH3OH(g) → 1/4 CO2(g) + 3/4 CH4(g) + 1/2 H2O(g)", "electronic energy, and free energy at 200, 300 and 400 °C with each gas at 1 bar, in eV": {"rev-vdW-DF2": [-0.68, -0.99, -1.04, -1.09], "r²SCAN+rVV10": [-0.7, -1.01, -1.06, -1.11], "optB88-vdW": [-0.68, -0.99, -1.04, -1.1], "RPBE": [-0.78, -1.09, -1.15, -1.2]}, "agreement": "The functionals agree on the sign at 300 °C, where they differ by up to 0.11 eV, or 10% of its mean size."}}, "decomposition_in_the_gas": {"method": "Single points in Gaussian bases in our DFT code, on PBE0-D3(BJ) structures, for the single steps that a search with the learned potential OrbMol-v2 found likeliest. Saddles have transition-state theory's rates, and bonds that break without one a ceiling, from rejoining at every collision. The rates are for 10 Pa of the vapour in 100 Pa of N2, and are forward ones alone, so less is lost where the products rejoin. Surfaces, chains and routes of several steps aren't counted, and can be far faster. Against 5 measured rates of silanes' and aluminium alkyls' eliminations at high pressure, the rates were off by a mean factor of 18.1 in ωB97M-V, 19.8 in PBE0-D3(BJ) and 86.0 in r²SCAN-D4. As free-energy barriers, in ωB97M-V, 8 differences between them of over 0.2 eV (0.68 on average) were 29% off, and 100% had the right sign. So ωB97M-V missed our pass mark (tenfold, with differences under 50% off and 85% right in sign). No transition metal's rate was checked, nor the slowing at low pressure. These rates aren't in the simulation.", "RhCp(CO)2": {"fastest_at_400_°C": "RhCp(CO)2 → RhCp(CO) + CO", "log10 of a ceiling on the calculated channels' forward rate per second at 200, 300 and 400 °C": {"ωB97M-V": [-5.1, -1.1, 1.8], "PBE0-D3(BJ)": [-8.3, -3.7, -0.5], "r²SCAN-D4": [-9.8, -5.0, -1.6], "ωB97M(2)": [-7.9, -3.4, -0.2], "CCSD(T)": [-7.0, -2.6, 0.5]}}, "CH3OH": {"fastest_at_400_°C": "CH3OH → CH3 + OH", "log10 of a ceiling on the calculated channels' forward rate per second at 200, 300 and 400 °C": {"ωB97M-V": [-27.2, -20.1, -15.0], "PBE0-D3(BJ)": [-26.3, -19.3, -14.4], "r²SCAN-D4": [-24.5, -17.9, -13.2], "ωB97M(2)": [-27.5, -20.3, -15.2], "CCSD(T)": [-26.8, -19.7, -14.8]}}}}, "simulated_growth": {"about": "Simulated every 25 °C. Growth is the metal's atoms a nm² in the last cycle, and counts from 0.15. It's unlimited, as in chemical vapour deposition, if it's over 30 or if a dose of the precursor by itself still deposits over a quarter as much after 200 to 1,900 s of it, on the shared steps, which lack any traps or routes that this cycle's add. That deposit may then still be changing, by tenfold or more. What one reactant deposits otherwise is named at about that share, and etching is a net loss of the metal. Such rates assume an endless supply of gas. Self-limited growth needn't be saturated, since the cycle may clear the residues that stop a reactant by itself. A window is where growth is self-limited, the metal's share of the deposit is within 9 at.% of the film's, the precursor doesn't go on depositing with its residues, and no foreign solid is named. One is named only if it's favoured at the end of every dose (in unlimited growth, of the precursor's), among the elements and the incomplete set of compounds, nearly all binary, that were calculated. The face also has to hold over one atom a nm² of each of its foreign elements, even if only in whole ligands, so a solid may be favoured within a window too. Of several, the one that gains most for each of its atoms is named, though another may be more stable. Wherever growth passed those tests as self-limited, up to five cycles were also run with the precursor's dose 100 times as long, and likewise with that of any co-reactant with Al or Zn. The precursor's part of a deposit is its metal, and that co-reactant's is all the rest. Unless that part was then under 4.5 atoms a nm², or under 7.5 times the usual growth, whole runs followed with the dose 10 and 100 times as long, and one that swings gives its mean. A rise from one length to the next is steep if each usual dose's length adds over 0.15 atoms a nm², and over a quarter of the usual growth. Growth doesn't count as self-limited where that part passes 45 atoms a nm² (80 for the precursor on a metal, with a co-reactant of Si or B, or with one of Al or Zn where the precursor alone deposits under 0.15) with or after a steep rise, even if it then levels off. Where the hundredfold dose gave under 45, but over 13.5 and over 22.5 times the usual growth, a dose 1,000 times as long was run too, which counts only if its own rise is steep. All those runs start from the clean face, which a longer dose can poison sooner, so a rise can be missed. The amounts are given up to 400 °C, and not for the further runs. All four functionals put every checked deposition from a halide, a carbonyl or RuO4 too far uphill, by about half of its enthalpy's mean size, so a lack of growth, or etching, may be false even where they agree.", "doubt": "The precursor's carbon has no sink in the model's main runs, so any that stays shuts the face, and limits the growth by assumption. A lack of deposition by the precursor alone, or a window's upper end, is therefore no sign that it's stable. In the other limit, if its carbon can also become graphite with no barrier, which may be too easy, the precursor alone first goes on depositing at 400 °C in rev-vdW-DF2. Only bare C atoms and chains become graphite, so any other fragments can jam the face, and delay that by over 100 K.", "rev-vdW-DF2": {"outcomes": {"50 °C": "no growth of Rh", "75 to 600 °C": "no growth of Rh, with solid C favoured", "625 to 650 °C": "self-limited growth, with solid C favoured"}, "°C": [100, 150, 200, 250, 300, 350, 400], "Rh in a cycle": [0.017, 0, 0, 0, 0, 0, 0], "Rh from the precursor alone, with no sink for its carbon": [0.02, 0, 0, 0, 0, 0, 0], "Rh from the precursor alone, if its residues can form solids, and its carbon graphite, with no barrier": [0.02, 0, 0, 0, 0, 0.008, 0.45], "still_changing_in_the_last_cycle": "125 °C", "earlier_cycles_that_did_grow_where_the_last_doesn't,_if_ten_or_more": {"150 °C": 15}, "C left in broken ligands by its first dose": [4.9, 9.7, 20, 20, 20, 20, 20], "at_400_°C_where_the_cycles_give_no_growth": {"left_on_each_nm2": {"CCHCHC*": 4.4}, "most_limiting_step": "C2H2* → C2H2(g), in the dose and purge of CH3OH. Its barrier on the bare face is 2.86 eV. Made ten times faster both ways, it raises the growth a few cycles later from 9.3e-05 to 0.00021, the most of 20 tried that pile up no residue. Over the last 20 of 200 more cycles the mean growth is 0.00046 with that haste, and 0.00014 without."}}, "r²SCAN+rVV10": {"outcomes": {"50 °C": "no growth of Rh", "75 to 650 °C": "no growth of Rh, with solid C favoured"}, "°C": [100, 150, 200, 250, 300, 350, 400], "Rh in a cycle": [0, 0, 0, 0, 0, 0, 0], "Rh from the precursor alone, with no sink for its carbon": [0, 0.028, 0, 0, 0, 0, 0], "Rh from the precursor alone, if its residues can form solids, and its carbon graphite, with no barrier": [0, 0.028, 0, 0, 0, 0, 0.37], "earlier_cycles_that_did_grow_where_the_last_doesn't,_if_ten_or_more": {"150 °C": 11}, "C left in broken ligands by its first dose": [4.1, 7.7, 10, 20, 20, 20, 20], "at_400_°C_where_the_cycles_give_no_growth": {"left_on_each_nm2": {"CCHCHC*": 3.2, "CCHCHCHC*": 1.2}}}, "optB88-vdW": {"outcomes": {"50 °C": "no growth of Rh", "75 to 575 °C": "no growth of Rh, with solid C favoured", "600 to 650 °C": "self-limited growth, with solid C favoured"}, "°C": [100, 150, 200, 250, 300, 350, 400], "Rh in a cycle": [0, 0, 0, 0, 0, 0, 0], "Rh from the precursor alone, with no sink for its carbon": [0.024, 0, 0, 0, 0, 0, 0], "Rh from the precursor alone, if its residues can form solids, and its carbon graphite, with no barrier": [0.024, 0, 0, 0, 0, 0.0084, 0.31], "still_changing_in_the_last_cycle": "75 °C", "earlier_cycles_that_did_grow_where_the_last_doesn't,_if_ten_or_more": {"100 °C": 22}, "C left in broken ligands by its first dose": [1.4, 14, 20, 20, 20, 20, 20], "at_400_°C_where_the_cycles_give_no_growth": {"left_on_each_nm2": {"CCHCHC*": 3.2, "CCHCHCHC*": 1.1}}}, "RPBE": {"outcomes": {"50 °C": "no growth of Rh", "75 to 650 °C": "no growth of Rh, with solid C favoured"}, "°C": [100, 150, 200, 250, 300, 350, 400], "Rh in a cycle": [0, 0, 0, 0, 0, 0, 0], "Rh from the precursor alone, with no sink for its carbon": [0.016, 0.0086, 0, 0, 0, 0, 0], "Rh from the precursor alone, if its residues can form solids, and its carbon graphite, with no barrier": [0.016, 0.0086, 0, 0, 0.029, 0.75, 3.8], "C left in broken ligands by its first dose": [1.0, 8.2, 11, 13, 13, 13, 13], "at_400_°C_where_the_cycles_give_no_growth": {"left_on_each_nm2": {"CCHCHC*": 3.6, "C*": 0.7, "C2*": 0.27}, "most_limiting_step": "RhCp(CO)2* → Rh(CO)2* + (Cp)*, in the dose and purge of RhCp(CO)2. Its barrier on the bare face is 0.63 eV. Made ten times faster both ways, it raises the growth a few cycles later from 0.00019 to 0.00056, the most of 23 tried that pile up no residue. Over the last 20 of 200 more cycles the mean growth is 0.00024 with that haste, and 8.8e-05 without."}}, "rev-vdW-DF2, if every adsorbate crowds every other": {"50 °C": "no growth of Rh", "75 to 625 °C": "no growth of Rh, with solid C favoured", "650 °C": "self-limited growth, with solid C favoured"}}, "one_simulated_cycle": {"about": "Cycle 5 of rev-vdW-DF2's simulation at 625 °C, on each nm². Only the largest amounts are given.", "doses": [{"dose": "RhCp(CO)2", "gases_given_off_less_taken_up": {"CO(g)": 0.4, "C2H2(g)": 0.28, "RhCp(CO)2(g)": -0.2, "H2(g)": 0.033}, "left_after_its_purge": {"CCHCHC*": 3.9, "C2*": 0.71, "C*": 0.12}}, {"dose": "CH3OH", "gases_given_off_less_taken_up": {"H2(g)": 9.6, "CH3OH(g)": -5.8, "CO(g)": 3.9, "HCHO(g)": 1.9, "C2H2(g)": 0.21}, "left_after_its_purge": {"CCHCHC*": 3.7, "C2*": 0.79, "C*": 0.26}}]}, "simulated_window_up_to_400_°C": {"rev-vdW-DF2": "none", "r²SCAN+rVV10": "none", "optB88-vdW": "none", "RPBE": "none", "agreement": "No functional has one.", "rev-vdW-DF2, if every adsorbate crowds every other": "none"}}